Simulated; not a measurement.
{"formula": "Cs2SbAs2", "space_group": "Fmmm", "property": "electric field gradients and quadrupole couplings", "method": {"name": "r²SCAN+rVV10", "program": "dft", "known_error": "In our tests on 74 crystals, 83 quadrupole couplings of various elements lay typically 10% from the measured ones, and within 25% four times in five, though small ones can be far off."}, "notes": ["The gradients are for atoms at rest. Vzz is the tensor's principal value of largest size. A coupling is the size of eQVzz/h, for the isotope's tabulated quadrupole moment Q (Stone, IAEA, INDC(NDS)-0833, 2021). A site's number counts its element's sites in the structure's order.", "Spin–orbit coupling is left out, which can move the gradients at and beside Sb. In our tests it moved some heavy elements' by next to nothing, and Bi's in Bi₂Se₃ by over half."], "caution": "The crystal's structure or ground state is in some doubt; see the notes after the results.", "values": {"sites": {"Cs1": {"Vzz_1e21_V_per_m2": 3.12, "asymmetry": 0.0, "isotope": "133Cs", "quadrupole_coupling_size_MHz": 0.259, "highest_NQR_line_MHz": 0.055}, "Cs2": {"Vzz_1e21_V_per_m2": 5.95, "asymmetry": 0.23, "isotope": "133Cs", "quadrupole_coupling_size_MHz": 0.494, "highest_NQR_line_MHz": 0.105}, "Sb": {"Vzz_1e21_V_per_m2": -31.5, "asymmetry": 0.51, "isotope": "121Sb", "quadrupole_coupling_size_MHz": 414, "highest_NQR_line_MHz": 119}, "As": {"Vzz_1e21_V_per_m2": -18.7, "asymmetry": 0.59, "Vzz_axis": "along b", "isotope": "75As", "quadrupole_coupling_size_MHz": 140, "highest_NQR_line_MHz": 74.2}}}, "structure": {"cell": {"a": 9.952, "b": 10.698, "c": 15.672}, "sites": [["Cs", "8f", 0.25, 0.25, 0.25], ["Cs", "8h", 0, 0.2268, 0], ["Sb", "8i", 0, 0, 0.3395], ["As", "16n", 0.2224, 0, 0.4242]], "relaxed_in": "r²SCAN+rVV10", "starting_structure": "a calculated one, made by putting other elements into a structure from the Materials Project or the Crystallography Open Database and relaxing it with the learned potential PET-OMat"}, "ground_state": {"method": "r²SCAN+rVV10", "program": "dft", "energy_above_hull_meV_per_atom": 16, "magnetic_order": "none"}, "notes_on_the_results": {"notes": ["By Löwdin's projections, As's p orbital along the axis of Vzz holds 1.40 electrons, and the two across it 1.06 each on average. These counts move charge from anions to cations, so they compare only between sites with like neighbours, and to about 0.03 electron. In our tests such counts followed large changes of a gradient, but not always those of about 10%.", "The remaining notes are on the crystal's structure and ground state.", "In r²SCAN+rVV10, a gap as narrow as this crystal's is often half the real one, or less."]}, "run_times": {"this_property": ["r²SCAN+rVV10 single point with electric field gradients (10 atoms, 96 k-points): 22 s on 4 vCPUs (Intel Xeon).", "r²SCAN+rVV10 single point (10 atoms, 96 k-points): 30 s on 4 vCPUs (Intel Xeon).", "Together these used 3.5 vCPU-minutes."]}}